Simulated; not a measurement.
{"formula": "Cu2Ga2TeSe3", "space_group": "C2", "property": "surface energy and band edges", "of": {"face": "(1 1 0)", "terminations": ["Cu, with Se at 0.74 Å beneath it as cut", "Se, with Ga at 0.61 Å and Se at 1.31 Å beneath it as cut"]}, "method": {"name": "r²SCAN on a slab, with HSE06 for the band edges that are marked so", "program": "dft", "known_error": "In our tests on ten faces, ionisation energies were on average 0.4 eV off in HSE06 and 0.8 in r²SCAN, and up to 1.1 and 1.7 too low (MgO), and seven faces' affinities 0.3 and 0.4 eV off on average, and up to 0.9 and 1.2; the surface energy is untested."}, "notes": ["The cut breaks 8.3 Cu–Se (2.41 to 2.43 Å) and 2.8 Ga–Se (2.45 Å) bonds per nm², for the two new faces together.", "The slab's two sides differ, so its energy and stress are their means, and any pair of numbers is in the order of the terminations.", "The slab is bare and stoichiometric. A learned potential (PET-OMat) chose its cut and starting positions, from which r²SCAN relaxed it, with its middle held. A reconstruction may have been missed.", "The values leave out spin–orbit coupling.", "The remaining notes are on the crystal's structure and ground state.", "r²SCAN puts Cu's and Ag's filled d levels too high, so such a compound's gap is typically 0.6 to 1.1 eV too narrow, and can close."], "caution": "Some of these results are doubtful; see the notes after them.", "values": {"mean_surface_energy_J_per_m2": 0.46, "ionisation_energy_eV": [4.85, 5.13], "electron_affinity_eV": [4.28, 4.56], "ionisation_energy_hse06_eV": [5.32, 5.61], "electron_affinity_hse06_eV": [4.03, 4.31], "mean_tensile_surface_stress_averaged_over_directions_N_per_m": -0.2, "outer_atoms_move_out_from_slab_middle_A": [{"Cu": -0.98}, {"Se": -0.02}]}, "structure": {"cell": {"a": 12.648, "b": 5.708, "c": 5.725, "beta": 116.41}, "sites": [["Cu", "4c", 0.1316, 0, 0.8688], ["Ga", "4c", 0.1282, 0.5232, 0.388], ["Te", "2a", 0, 0.2506, 0], ["Se", "2b", 0, 0.7701, 0.5], ["Se", "4c", 0.2498, 0.2641, 0.7513]], "relaxed_in": "r²SCAN", "starting_structure": "a calculated one from the Open Quantum Materials Database", "slab": {"atoms": 32, "thickness_A": 20.4, "surface_cell": {"a": 5.72, "b": 6.94, "gamma": 113.9}}}, "ground_state": {"method": "r²SCAN", "program": "dft", "energy_above_hull_meV_per_atom": 14, "magnetic_order": "none"}, "notes_on_the_results": {"notes": ["Relaxing forms new Cu–Cu bonds of 2.62 Å.", "It moves Cu atoms by up to 1.2 Å, so the values are of a face that has rearranged, and may no longer end as it was cut.", "Another cut of this face gives 0.44 J/m², as the mean of its two sides."]}, "run_times": {"this_property": ["The learned potential PET-OMat, first guess at the structure, which DFT may not use (8 atoms): 10 s on 4 vCPUs (AMD EPYC).", "The learned potential PET-OMat, screening and relaxations of candidate slabs, 3 runs (at most 128 atoms): from 47 s (1 face) to 6.5 min (15 faces) on 16 vCPUs, summing to 8.2 min.", "r²SCAN single point, 15 runs (25 k-points, cell with vacuum): from 36 s (24 atoms) to 82 s (40 atoms) on 16 vCPUs (AMD EPYC), summing to 14 min.", "r²SCAN single point, 8 runs: from 23 s (8 atoms, 175 k-points) to 62 s (24 atoms, 9 k-points, cell with vacuum) on 4 vCPUs (AMD EPYC), summing to 6.5 min.", "r²SCAN relaxation in a fixed cell, 10 runs (16 k-points, cell with vacuum): from 38 s (32 atoms, 4 steps) to 2.4 min (40 atoms, 6 steps) on 16 vCPUs (AMD EPYC), summing to 9.6 min.", "r²SCAN single point with band energies, 5 runs (25 k-points, cell with vacuum): from 80 s (32 atoms, bands at 29 k-points) to 2.5 min (40 atoms, bands at 20 k-points) on 16 vCPUs (AMD EPYC), summing to 8.9 min.", "r²SCAN single point with band energies, 2 runs (8 atoms, bands at 1 k-point): 12 s (75 k-points) and 19 s (5×5×5 k-mesh) on 4 vCPUs (AMD EPYC).", "HSE06 single point (8 atoms, 75 k-points): 22 s on 16 vCPUs (AMD EPYC).", "HSE06 single point, 5 runs (24 atoms, 9 k-points, cell with vacuum): 7.2 to 13 min each on 16 vCPUs (AMD EPYC), summing to 49 min.", "Together these used 25 vCPU-hours.", "These runs were for 5 cuts of its faces together."]}}